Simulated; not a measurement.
{"formula": "In2TiF6", "space_group": "P-3m1", "property": "electronic permittivity and Born charges", "method": {"name": "HSE06 perturbation theory, with the ions held, on the structure from r²SCAN+U (U = 1.4 eV on Ti)", "program": "dft", "known_error": "In our tests of HSE06 on 19 crystals without moments, the electronic permittivity was typically 2% from the measured one, and at worst 35% too low."}, "notes": ["The indices and the reflectance, at normal incidence, hold well below the gap and above the vibrations, and the polarisability is by Clausius and Mossotti's relation. A single permittivity is a mean over directions, and the single index and the reflectance follow from the mean electronic permittivity. The principal indices are listed lowest first, and the birefringence is their spread.", "Tensors have x along a and y in the plane of a and b, and a Born tensor is that of the atom at its site's listed position, with a row for each direction of the field.", "The remaining notes are on the crystal's structure and ground state.", "In our tests on five chlorides and bromides, the gap in r²SCAN with a U was up to 1.5 eV too narrow. We have tested no fluoride, whose gap may be several eV too narrow."], "caution": "Some of these results are doubtful; see the notes after them.", "structure": {"cell": {"a": 5.934, "c": 4.759}, "sites": [["In", "2d", "1/3", "2/3", 0.3719], ["Ti", "1a", 0, 0, 0], ["F", "6i", 0.151, 0.849, 0.7764]], "relaxed_in": "r²SCAN+U (U = 1.4 eV on Ti)", "starting_structure": "a calculated one, made by putting other elements into a structure from the Materials Project or the Crystallography Open Database and relaxing it with the learned potential PET-OMat"}, "values": {"electronic_permittivity": 3.49, "refractive_index": 1.87, "principal_refractive_indices": [1.806, 1.897, 1.897], "birefringence": 0.091, "reflectance_below_the_gap": 0.092, "electronic_polarisability_Å3_per_formula_unit": 15.7, "electronic_permittivity_tensor": [[3.6, 0, 0], [0, 3.6, 0], [0, 0, 3.26]], "born_charges_e": [{"site": "In", "mean": 2.01, "tensor": [[2.06, 0, 0], [0, 2.06, 0], [0, 0, 1.93]]}, {"site": "Ti", "mean": 5.13, "tensor": [[5.14, 0, 0], [0, 5.14, 0], [0, 0, 5.12]]}, {"site": "F", "mean": -1.53, "tensor": [[-1.73, 0.33, 0.86], [0.33, -1.35, -0.5], [0.81, -0.47, -1.5]]}]}, "ground_state": {"method": "r²SCAN+U", "program": "dft", "energy_above_hull_meV_per_atom": 41, "magnetic_order": "none"}, "notes_on_the_results": {"notes": ["The structure's stability wasn't tested in HSE06. In r²SCAN+U a vibration at Γ is imaginary, at 32i cm⁻¹.", "The remaining notes are on the crystal's structure and ground state.", "Another structure of this formula, one from Alexandria in space group C2/m, lies 24 meV per atom below the crystal."]}, "run_times": {"this_property": ["HSE06 single point (9 atoms, 36 k-points): 8 s on 16 vCPUs (AMD EPYC).", "HSE06 DFPT permittivity and Born charges with their ground state (9 atoms, 36 k-points, further k-points of its own for the field's response): 25 s on 16 vCPUs (AMD EPYC).", "Together these used 8.8 vCPU-minutes."]}}